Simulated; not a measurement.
{"formula": "(NH4)2In2B2P4O16(OH)2", "space_group": "P-1", "property": "spin–orbit splittings at the band edges", "method": {"name": "r²SCAN with spin–orbit coupling", "program": "dft", "known_error": "In our tests on 11 semiconductors with no atom heavier than tellurium, r²SCAN's split-off energies were typically 5% under the measured ones (in Carrier and Wei, arXiv:cond-mat/0403409), while its gaps are usually too narrow, and its spin splittings have had only one test against measurement (Sakano et al., arXiv:1205.3005)."}, "notes": ["The bands, and so the gap, were made self-consistent with spin–orbit coupling, with no atom moved.", "The crystal has an inversion, which with time reversal keeps every level twofold, so no band's spins are split.", "Coordinates of k are in the reciprocal axes of the conventional cell.", "The remaining notes are on the crystal's structure and ground state.", "The gap in r²SCAN is typically 20 to 30% too narrow, by our tests."], "values": {"r²SCAN_gap_without_the_coupling_eV": 5.11, "r²SCAN_gap_with_the_coupling_eV": 5.11, "valence_top_at": "near k = (0.04, −0.21, 0.21)", "conduction_bottom_at": "Γ", "valence_spin_splitting_meV": 0, "valence_spin_splitting_coefficient_α_eV_Å": 0, "conduction_spin_splitting_meV": 0, "conduction_spin_splitting_coefficient_α_eV_Å": 0}, "structure": {"cell": {"a": 5.313, "b": 8.48, "c": 8.444, "alpha": 87.18, "beta": 80.7, "gamma": 86.42}, "sites": [["N", "2i", 0.2165, 0.3447, 0.1088], ["H", "2i", 0.1052, 0.8806, 0.5324], ["H", "2i", 0.0688, 0.2829, 0.0814], ["H", "2i", 0.1463, 0.4517, 0.1544], ["H", "2i", 0.3447, 0.3624, 0.0057], ["H", "2i", 0.3058, 0.282, 0.193], ["In", "2i", 0.2218, 0.8181, 0.21], ["B", "2i", 0.3934, 0.7244, 0.5675], ["P", "2i", 0.2819, 0.932, 0.8109], ["P", "2i", 0.301, 0.4165, 0.6892], ["O", "2i", 0.044, 0.985, 0.7348], ["O", "2i", 0.0499, 0.3603, 0.7791], ["O", "2i", 0.2294, 0.8128, 0.4662], ["O", "2i", 0.2018, 0.8233, 0.9593], ["O", "2i", 0.2478, 0.5955, 0.6542], ["O", "2i", 0.3688, 0.3327, 0.5273], ["O", "2i", 0.4288, 0.0683, 0.8481], ["O", "2i", 0.4643, 0.8296, 0.6846], ["O", "2i", 0.4819, 0.6083, 0.212]], "relaxed_in": "r²SCAN", "starting_structure": "a measured one from the Crystallography Open Database"}, "ground_state": {"method": "r²SCAN", "program": "dft", "energy_above_hull_meV_per_atom": 0, "magnetic_order": "none"}, "notes_on_the_results": {"notes": ["Without the coupling, neither edge is a threefold level that lies clear of the other bands, so no split-off energy is given."]}, "run_times": {"this_property": ["r²SCAN+SOC single point with band energies (38 atoms, 32 k-points, with a search for the band edges over many further k-points): 33 s on 16 vCPUs (AMD EPYC)."]}}